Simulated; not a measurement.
{"formula": "Mg3RhIr2In3", "space_group": "P-62m", "property": "electric field gradients and quadrupole couplings", "method": {"name": "r²SCAN", "program": "dft", "known_error": "These runs use's own PAW data, which differ from the ground state's."}, "notes": ["The gradients are for atoms at rest. Vzz is the tensor's principal value of largest size. A coupling is the size of eQVzz/h, for the isotope's tabulated quadrupole moment Q (Stone, IAEA, INDC(NDS)-0833, 2021).", "Spin–orbit coupling is left out, which can move the gradients at and beside Ir and In. In our tests it moved some heavy elements' by next to nothing, and Bi's in Bi₂Se₃ by over half."], "caution": "Some of these results are doubtful; see the notes after them.", "structure": {"cell": {"a": 7.661, "c": 3.139}, "sites": [["Mg", "3f", 0.3855, 0, 0], ["Rh", "1a", 0, 0, 0], ["Ir", "2d", "1/3", "2/3", 0.5], ["In", "3g", 0.7122, 0, 0.5]], "relaxed_in": "r²SCAN", "starting_structure": "a calculated one from the Alexandria database"}, "values": {"sites": {"Mg": {"Vzz_1e21_V_per_m2": -1.25, "asymmetry": 0.84, "isotope": "25Mg", "quadrupole_coupling_size_MHz": 6.01, "highest_NQR_line_MHz": 1.63}, "Rh": {"Vzz_1e21_V_per_m2": null}, "Ir": {"Vzz_1e21_V_per_m2": -1.02, "asymmetry": 0.0, "Vzz_axis": "along c", "isotope": "191Ir", "quadrupole_coupling_size_MHz": 20.1, "highest_NQR_line_MHz": 10.0}, "In": {"Vzz_1e21_V_per_m2": 14.3, "asymmetry": 0.57, "isotope": "115In", "quadrupole_coupling_size_MHz": 267, "highest_NQR_line_MHz": 43.2}}}, "ground_state": {"method": "r²SCAN", "program": "dft", "energy_above_hull_meV_per_atom": 81, "magnetic_order": "none"}, "notes_on_the_results": {"notes": ["In 10²¹ V/m², Vzz comes out as +0.24 (asymmetry 0.00) at Rh. That isn't given as a value, since it changes much with the k-points.", "At Ir, a coarser mesh of k-points changes the gradient by 6%.", "By Löwdin's projections in the DFT code, Ir's d orbitals hold 8.48 electrons, and dxy + dx²−y² − (dxz + dyz)/2 − dz² is +0.03, with z along the axis of Vzz. These counts move charge from anions to cations, so they compare only between sites with like neighbours, and to about 0.03 electron. A positive imbalance makes Vzz more positive, but uneven p orbitals, which aren't counted, often outweigh it.", "The gradient at Ir is less sure than the known error says.", "At Mg and In, a coarser mesh of k-points may change the gradient by up to a quarter, or by 0.04 × 10²¹ V/m² where it is small.", "Where the asymmetry is near 1, Vzz's sign and axis say little."]}, "run_times": {"this_property": ["r²SCAN single point with electric field gradients (9 atoms, 3,146 k-points): 2.4 min on 4 vCPUs (Intel Xeon).", "r²SCAN single point with electric field gradients on a coarser k-mesh as a check (9 atoms, 1,620 k-points): 32 s on 4 vCPUs (Intel Xeon).", "r²SCAN single point (9 atoms, 784 k-points): 33 s on 4 vCPUs (AMD EPYC).", "Together these used 14 vCPU-minutes."]}}